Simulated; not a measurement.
{"series": "Fluorite oxides with 1 Ba on cation sites and 1 W on cation sites, in a cell of 32 formula units, stress-free", "what_changes": "the host", "about": "These values are gathered from the members' own records, and the series may have further members that aren't given here. A pair of members is compared in the methods that have both. The methods disagree on it if two put it in opposite orders, each by more than any stated margin, and it's otherwise too close to tell if one is within that margin. Signs are counted likewise. A percentage is null where the mean size is within the margin. Agreement between methods doesn't show that they're right.", "quantities": [{"quantity": "the monoclinic (P2₁/c) phase's energy over the polar phase's, in meV per formula unit", "methods_and_checks": ["DFT, from structures that the learned potential PET-MAD proposed. Each semilocal functional has its own relaxations, and any other method is a single point on those of r²SCAN+rVV10. The nearest checks against measurements follow, for r²SCAN+rVV10. The tetragonal phase's energy over the monoclinic's at 0 K, against the heats of that change in hot HfO2 and ZrO2: 28% too high on 2 values (mark 30%); the change is 98% off. This missed our marks. Whether the dopants with which one lab found a high remanent polarisation (Y, La, Sr, Ba, Nd, Sm and Er) favour polar over monoclinic HfO2, at 6.25%, more than those with a low one (Al, Ga, In, Mg, Co and Ni): 42 of 42 pairs go the right way. This met our marks. The order within either group wasn't tested. Which way HfO2's phases move with more Y, Sr, Ba, Mg or Ce, against experiment: 5 of 6 go the right way. This met our marks. The wrong one is Mg's."], "members": [{"member": "Hf0.5Zr0.5O2", "r²SCAN+rVV10": -26.9, "r²SCAN": -39.8, "PBEsol": -42.8, "LDA": -33.3, "HSE06": -46.9}, {"member": "HfO2", "r²SCAN+rVV10": -32.0, "r²SCAN": -46.1, "PBEsol": -47.3, "LDA": -38.0, "HSE06": -51.9}, {"member": "ZrO2", "r²SCAN+rVV10": -23.4, "r²SCAN": -35.7, "PBEsol": -40.1, "LDA": -29.6, "HSE06": -44.5}], "agreement": {"margin": 2.0, "all methods": {"on_each_member's_sign": {"agree": 3, "disagree": 0}, "on_each_pair's_order": {"agree": 3, "disagree": 0}}, "r²SCAN against r²SCAN+rVV10": {"on_each_member's_sign": {"agree": 3, "disagree": 0}, "on_each_pair's_order": {"agree": 3, "disagree": 0}, "mean_difference": -13.1, "mean_absolute_difference_as_percent_of_the_mean_size": 47.8, "mean_absolute_difference_in_changes_between_members_as_percent_of_their_mean_size": 20.9}, "PBEsol against r²SCAN+rVV10": {"on_each_member's_sign": {"agree": 3, "disagree": 0}, "on_each_pair's_order": {"agree": 3, "disagree": 0}, "mean_difference": -16.0, "mean_absolute_difference_as_percent_of_the_mean_size": 58.2, "mean_absolute_difference_in_changes_between_members_as_percent_of_their_mean_size": 16.3}, "LDA against r²SCAN+rVV10": {"on_each_member's_sign": {"agree": 3, "disagree": 0}, "on_each_pair's_order": {"agree": 3, "disagree": 0}, "mean_difference": -6.2, "mean_absolute_difference_as_percent_of_the_mean_size": 22.6, "mean_absolute_difference_in_changes_between_members_as_percent_of_their_mean_size": 4.7}, "HSE06 against r²SCAN+rVV10": {"on_each_member's_sign": {"agree": 3, "disagree": 0}, "on_each_pair's_order": {"agree": 3, "disagree": 0}, "mean_difference": -20.3, "mean_absolute_difference_as_percent_of_the_mean_size": 74.1, "mean_absolute_difference_in_changes_between_members_as_percent_of_their_mean_size": 14.0}}}, {"quantity": "the tetragonal (P4₂/nmc) phase's energy over the polar phase's, in meV per formula unit", "methods_and_checks": ["DFT, from structures that the learned potential PET-MAD proposed. Each semilocal functional has its own relaxations, and any other method is a single point on those of r²SCAN+rVV10. The nearest checks against measurements follow, for r²SCAN+rVV10. The tetragonal phase's energy over the monoclinic's at 0 K, against the heats of that change in hot HfO2 and ZrO2: 28% too high on 2 values (mark 30%); the change is 98% off. This missed our marks. Whether the dopants with which one lab found a high remanent polarisation (Y, La, Sr, Ba, Nd, Sm and Er) favour polar over monoclinic HfO2, at 6.25%, more than those with a low one (Al, Ga, In, Mg, Co and Ni): 42 of 42 pairs go the right way. This met our marks. The order within either group wasn't tested. Which way HfO2's phases move with more Y, Sr, Ba, Mg or Ce, against experiment: 5 of 6 go the right way. This met our marks. The wrong one is Mg's."], "members": [{"member": "Hf0.5Zr0.5O2", "note": "No value, as the tetragonal phase relaxed to a structure nearer to the polar phase."}, {"member": "HfO2", "note": "Its own record lists a doubt. The cell that is listed as tetragonal is so only on average. It has distorted with the cell's own period, and only 47% of the Hf and Zr that could have eight bonds keep them. An undistorted tetragonal phase would lie higher. In r²SCAN, the tetragonal phase distorted past our own limits for counting it as that phase.", "r²SCAN+rVV10": 42.2, "PBEsol": 38.9, "LDA": 35.3, "HSE06": 36.1}, {"member": "ZrO2", "r²SCAN+rVV10": 8.3, "r²SCAN": 8.6, "PBEsol": 10.4, "LDA": 1.1, "HSE06": 9.6}], "agreement": {"margin": 2.0, "all methods": {"on_each_member's_sign": {"agree": 1, "disagree": 0, "too_close_to_tell": 1}, "on_each_pair's_order": {"agree": 1, "disagree": 0}}, "PBEsol against r²SCAN+rVV10": {"on_each_member's_sign": {"agree": 2, "disagree": 0}, "on_each_pair's_order": {"agree": 1, "disagree": 0}, "mean_difference": -0.6, "mean_absolute_difference_as_percent_of_the_mean_size": 10.7, "mean_absolute_difference_in_changes_between_members_as_percent_of_their_mean_size": 15.9}, "LDA against r²SCAN+rVV10": {"on_each_member's_sign": {"agree": 1, "disagree": 0, "too_close_to_tell": 1}, "on_each_pair's_order": {"agree": 1, "disagree": 0}, "mean_difference": -7.05, "mean_absolute_difference_as_percent_of_the_mean_size": 27.9, "mean_absolute_difference_in_changes_between_members_as_percent_of_their_mean_size": 0.9}, "HSE06 against r²SCAN+rVV10": {"on_each_member's_sign": {"agree": 2, "disagree": 0}, "on_each_pair's_order": {"agree": 1, "disagree": 0}, "mean_difference": -2.4, "mean_absolute_difference_as_percent_of_the_mean_size": 14.7, "mean_absolute_difference_in_changes_between_members_as_percent_of_their_mean_size": 21.8}}}, {"quantity": "the polar phase's gap, in eV", "methods_and_checks": ["DFT, from structures that the learned potential PET-MAD proposed. Each semilocal functional has its own relaxations, and any other method is a single point on those of r²SCAN+rVV10. The gap counts a defect's level. The nearest checks against measurements follow. The HSE06 gap, against a film of Hf0.5Zr0.5O2: 6% too high on 1 value (mark 10%). This met our marks."], "members": [{"member": "Hf0.5Zr0.5O2", "r²SCAN+rVV10": 2.65, "r²SCAN": 2.76, "PBEsol": 2.32, "LDA": 2.2, "HSE06": 3.68}, {"member": "HfO2", "r²SCAN+rVV10": 2.53, "r²SCAN": 2.63, "PBEsol": 2.22, "LDA": 2.11, "HSE06": 3.56}, {"member": "ZrO2", "r²SCAN+rVV10": 2.72, "r²SCAN": 2.82, "PBEsol": 2.38, "LDA": 2.27, "HSE06": 3.75}], "agreement": {"margin": 0.03, "all methods": {"on_each_member's_sign": {"agree": 3, "disagree": 0}, "on_each_pair's_order": {"agree": 3, "disagree": 0}}, "r²SCAN against r²SCAN+rVV10": {"on_each_member's_sign": {"agree": 3, "disagree": 0}, "on_each_pair's_order": {"agree": 3, "disagree": 0}, "mean_difference": 0.103, "mean_absolute_difference_as_percent_of_the_mean_size": 3.9, "mean_absolute_difference_in_changes_between_members_as_percent_of_their_mean_size": 5.3}, "PBEsol against r²SCAN+rVV10": {"on_each_member's_sign": {"agree": 3, "disagree": 0}, "on_each_pair's_order": {"agree": 3, "disagree": 0}, "mean_difference": -0.327, "mean_absolute_difference_as_percent_of_the_mean_size": 12.4, "mean_absolute_difference_in_changes_between_members_as_percent_of_their_mean_size": 15.8}, "LDA against r²SCAN+rVV10": {"on_each_member's_sign": {"agree": 3, "disagree": 0}, "on_each_pair's_order": {"agree": 3, "disagree": 0}, "mean_difference": -0.44, "mean_absolute_difference_as_percent_of_the_mean_size": 16.7, "mean_absolute_difference_in_changes_between_members_as_percent_of_their_mean_size": 15.8}, "HSE06 against r²SCAN+rVV10": {"on_each_member's_sign": {"agree": 3, "disagree": 0}, "on_each_pair's_order": {"agree": 3, "disagree": 0}, "mean_difference": 1.03, "mean_absolute_difference_as_percent_of_the_mean_size": 39.1, "mean_absolute_difference_in_changes_between_members_as_percent_of_their_mean_size": 0.0}}}, {"quantity": "the barrier to uniform reversal by the tetragonal structure, in meV per formula unit", "methods_and_checks": ["DFT, from structures that the learned potential PET-MAD proposed. Each semilocal functional has its own relaxations, and any other method is a single point on those of r²SCAN+rVV10. A barrier is its top over the starting state, so it leaves out the larger climb from any lower structure on the way. Barriers have no measured values. The nearest checks against measurements follow, for r²SCAN+rVV10. The steepest slope of a uniform reversal's energy against its polarisation, on the route where it's least, against the coercive fields along c of (111) HfO2 films with Ce, Y or Zr: 7.7 times as large on 5 values (mark 50%). This missed our marks. Films switch by nuclei and moving walls."], "members": [{"member": "Hf0.5Zr0.5O2", "r²SCAN+rVV10": 46.1, "r²SCAN": 42.6, "PBEsol": 45.6, "LDA": 46.3, "HSE06": 39.0}, {"member": "HfO2", "r²SCAN+rVV10": 60.5, "r²SCAN": 61.0, "PBEsol": 56.8, "LDA": 64.1, "HSE06": 51.6}, {"member": "ZrO2", "r²SCAN+rVV10": 29.6, "r²SCAN": 25.7, "PBEsol": 31.0, "LDA": 31.2, "HSE06": 25.6}], "agreement": {"margin": 2.0, "all methods": {"on_each_member's_sign": {"agree": 3, "disagree": 0}, "on_each_pair's_order": {"agree": 3, "disagree": 0}}, "r²SCAN against r²SCAN+rVV10": {"on_each_member's_sign": {"agree": 3, "disagree": 0}, "on_each_pair's_order": {"agree": 3, "disagree": 0}, "mean_difference": -2.3, "mean_absolute_difference_as_percent_of_the_mean_size": 5.8, "mean_absolute_difference_in_changes_between_members_as_percent_of_their_mean_size": 14.2}, "PBEsol against r²SCAN+rVV10": {"on_each_member's_sign": {"agree": 3, "disagree": 0}, "on_each_pair's_order": {"agree": 3, "disagree": 0}, "mean_difference": -0.933, "mean_absolute_difference_as_percent_of_the_mean_size": 4.1, "mean_absolute_difference_in_changes_between_members_as_percent_of_their_mean_size": 16.5}, "LDA against r²SCAN+rVV10": {"on_each_member's_sign": {"agree": 3, "disagree": 0}, "on_each_pair's_order": {"agree": 3, "disagree": 0}, "mean_difference": 1.8, "mean_absolute_difference_as_percent_of_the_mean_size": 4.0, "mean_absolute_difference_in_changes_between_members_as_percent_of_their_mean_size": 11.0}, "HSE06 against r²SCAN+rVV10": {"on_each_member's_sign": {"agree": 3, "disagree": 0}, "on_each_pair's_order": {"agree": 3, "disagree": 0}, "mean_difference": -6.67, "mean_absolute_difference_as_percent_of_the_mean_size": 14.7, "mean_absolute_difference_in_changes_between_members_as_percent_of_their_mean_size": 15.9}}}, {"quantity": "the barrier to uniform reversal across the cation planes, in meV per formula unit", "methods_and_checks": ["DFT, from structures that the learned potential PET-MAD proposed. Each semilocal functional has its own relaxations, and any other method is a single point on those of r²SCAN+rVV10. A barrier is its top over the starting state, so it leaves out the larger climb from any lower structure on the way. Barriers have no measured values. The nearest checks against measurements follow, for r²SCAN+rVV10. The steepest slope of a uniform reversal's energy against its polarisation, on the route where it's least, against the coercive fields along c of (111) HfO2 films with Ce, Y or Zr: 7.7 times as large on 5 values (mark 50%). This missed our marks. Films switch by nuclei and moving walls."], "members": [{"member": "Hf0.5Zr0.5O2", "r²SCAN+rVV10": 133.2, "r²SCAN": 145.6, "PBEsol": 134.8, "LDA": 131.1, "HSE06": 163.7}, {"member": "HfO2", "r²SCAN+rVV10": 150.0, "r²SCAN": 162.0, "PBEsol": 149.6, "LDA": 146.5, "HSE06": 177.5}, {"member": "ZrO2", "r²SCAN+rVV10": 118.7, "r²SCAN": 132.0, "PBEsol": 121.4, "LDA": 118.7, "HSE06": 149.4}], "agreement": {"margin": 2.0, "all methods": {"on_each_member's_sign": {"agree": 3, "disagree": 0}, "on_each_pair's_order": {"agree": 3, "disagree": 0}}, "r²SCAN against r²SCAN+rVV10": {"on_each_member's_sign": {"agree": 3, "disagree": 0}, "on_each_pair's_order": {"agree": 3, "disagree": 0}, "mean_difference": 12.6, "mean_absolute_difference_as_percent_of_the_mean_size": 9.4, "mean_absolute_difference_in_changes_between_members_as_percent_of_their_mean_size": 4.2}, "PBEsol against r²SCAN+rVV10": {"on_each_member's_sign": {"agree": 3, "disagree": 0}, "on_each_pair's_order": {"agree": 3, "disagree": 0}, "mean_difference": 1.3, "mean_absolute_difference_as_percent_of_the_mean_size": 1.2, "mean_absolute_difference_in_changes_between_members_as_percent_of_their_mean_size": 9.9}, "LDA against r²SCAN+rVV10": {"on_each_member's_sign": {"agree": 3, "disagree": 0}, "on_each_pair's_order": {"agree": 3, "disagree": 0}, "mean_difference": -1.87, "mean_absolute_difference_as_percent_of_the_mean_size": 1.4, "mean_absolute_difference_in_changes_between_members_as_percent_of_their_mean_size": 11.2}, "HSE06 against r²SCAN+rVV10": {"on_each_member's_sign": {"agree": 3, "disagree": 0}, "on_each_pair's_order": {"agree": 3, "disagree": 0}, "mean_difference": 29.6, "mean_absolute_difference_as_percent_of_the_mean_size": 22.1, "mean_absolute_difference_in_changes_between_members_as_percent_of_their_mean_size": 10.2}}}, {"quantity": "the barrier on the lowest free path found, in meV per formula unit", "methods_and_checks": ["DFT, from structures that the learned potential PET-MAD proposed. Each semilocal functional has its own relaxations, and any other method is a single point on those of r²SCAN+rVV10. A barrier is its top over the starting state, so it leaves out the larger climb from any lower structure on the way. On a free path the rows of atoms needn't reverse in step, so its barrier depends on the cell's size. The main method is r²SCAN+rVV10. The other methods have only the saddle that is highest in the main one. Barriers have no measured values. The nearest checks against measurements follow, for r²SCAN+rVV10. The steepest slope of a uniform reversal's energy against its polarisation, on the route where it's least, against the coercive fields along c of (111) HfO2 films with Ce, Y or Zr: 7.7 times as large on 5 values (mark 50%). This missed our marks. Films switch by nuclei and moving walls."], "members": [{"member": "Hf0.5Zr0.5O2", "note": "Its own record lists a doubt. In LDA no saddle was found near the free path's top, so it has no value there.", "r²SCAN+rVV10": 31.2, "r²SCAN": 30.5, "PBEsol": 30.0, "HSE06": 29.3}, {"member": "HfO2", "r²SCAN+rVV10": 45.3, "r²SCAN": 42.8, "PBEsol": 41.6, "LDA": 42.2}, {"member": "ZrO2", "note": "Its own record lists a doubt. On the free path HSE06 has only a point at the r²SCAN+rVV10 top, and is much lower there. Its own top may lie elsewhere on that path and be higher.", "r²SCAN+rVV10": 14.7, "r²SCAN": 10.9, "PBEsol": 16.1, "LDA": 18.1, "HSE06": 9.5}]}, {"quantity": "the polarisation that reverses by the tetragonal structure, in μC/cm²", "methods_and_checks": ["DFT, from structures that the learned potential PET-MAD proposed. Each semilocal functional has its own relaxations, and any other method is a single point on those of r²SCAN+rVV10. The nearest checks against measurements follow, for r²SCAN+rVV10. The polarisation by the tetragonal route, against spontaneous ones inferred from Y-doped HfO2 films: 12% off on 3 values (mark 20%). This met our marks. That polarisation, against √3 times the remanent one of (111) HfO2 films with Ce, Y or Zr: 2.1 times as large on 5 values (mark 20%); the changes are 46% off; 2 of 2 go the right way. This missed our marks. A remanent value counts only the part of a film that is polar and switches."], "members": [{"member": "Hf0.5Zr0.5O2", "r²SCAN+rVV10": 52.3, "r²SCAN": 49.0, "PBEsol": 52.7, "LDA": 55.7}, {"member": "HfO2", "r²SCAN+rVV10": 52.6, "r²SCAN": 49.7, "PBEsol": 52.7, "LDA": 55.8}, {"member": "ZrO2", "r²SCAN+rVV10": 52.1, "r²SCAN": 47.1, "PBEsol": 52.6, "LDA": 55.5}], "agreement": {"margin": 0.3, "all methods": {"on_each_member's_sign": {"agree": 3, "disagree": 0}, "on_each_pair's_order": {"agree": 0, "disagree": 0, "too_close_to_tell": 3}}, "r²SCAN against r²SCAN+rVV10": {"on_each_member's_sign": {"agree": 3, "disagree": 0}, "on_each_pair's_order": {"agree": 1, "disagree": 0, "too_close_to_tell": 2}, "mean_difference": -3.73, "mean_absolute_difference_as_percent_of_the_mean_size": 7.1, "mean_absolute_difference_in_changes_between_members_as_percent_of_their_mean_size": 420.0}, "PBEsol against r²SCAN+rVV10": {"on_each_member's_sign": {"agree": 3, "disagree": 0}, "on_each_pair's_order": {"agree": 0, "disagree": 0, "too_close_to_tell": 3}, "mean_difference": 0.333, "mean_absolute_difference_as_percent_of_the_mean_size": 0.6, "mean_absolute_difference_in_changes_between_members_as_percent_of_their_mean_size": 80.0}, "LDA against r²SCAN+rVV10": {"on_each_member's_sign": {"agree": 3, "disagree": 0}, "on_each_pair's_order": {"agree": 0, "disagree": 0, "too_close_to_tell": 3}, "mean_difference": 3.33, "mean_absolute_difference_as_percent_of_the_mean_size": 6.4, "mean_absolute_difference_in_changes_between_members_as_percent_of_their_mean_size": 40.0}}}, {"quantity": "the polarisation that reverses across the cation planes, in μC/cm²", "methods_and_checks": ["DFT, from structures that the learned potential PET-MAD proposed. Each semilocal functional has its own relaxations, and any other method is a single point on those of r²SCAN+rVV10. The nearest checks against measurements follow, for r²SCAN+rVV10. The polarisation by the tetragonal route, against spontaneous ones inferred from Y-doped HfO2 films: 12% off on 3 values (mark 20%). This met our marks. That polarisation, against √3 times the remanent one of (111) HfO2 films with Ce, Y or Zr: 2.1 times as large on 5 values (mark 20%); the changes are 46% off; 2 of 2 go the right way. This missed our marks. A remanent value counts only the part of a film that is polar and switches."], "members": [{"member": "Hf0.5Zr0.5O2", "r²SCAN+rVV10": 67.3, "r²SCAN": 69.7, "PBEsol": 67.4, "LDA": 66.5}, {"member": "HfO2", "r²SCAN+rVV10": 68.0, "r²SCAN": 70.0, "PBEsol": 68.0, "LDA": 67.1}, {"member": "ZrO2", "r²SCAN+rVV10": 66.8, "r²SCAN": 71.9, "PBEsol": 66.8, "LDA": 66.0}], "agreement": {"margin": 0.3, "all methods": {"on_each_member's_sign": {"agree": 3, "disagree": 0}, "on_each_pair's_order": {"agree": 0, "disagree": 2, "too_close_to_tell": 1}}, "r²SCAN against r²SCAN+rVV10": {"on_each_member's_sign": {"agree": 3, "disagree": 0}, "on_each_pair's_order": {"agree": 0, "disagree": 2, "too_close_to_tell": 1}, "mean_difference": 3.17, "mean_absolute_difference_as_percent_of_the_mean_size": 4.7, "mean_absolute_difference_in_changes_between_members_as_percent_of_their_mean_size": 258.3}, "PBEsol against r²SCAN+rVV10": {"on_each_member's_sign": {"agree": 3, "disagree": 0}, "on_each_pair's_order": {"agree": 3, "disagree": 0}, "mean_difference": 0.0333, "mean_absolute_difference_as_percent_of_the_mean_size": 0.0, "mean_absolute_difference_in_changes_between_members_as_percent_of_their_mean_size": 8.3}, "LDA against r²SCAN+rVV10": {"on_each_member's_sign": {"agree": 3, "disagree": 0}, "on_each_pair's_order": {"agree": 3, "disagree": 0}, "mean_difference": -0.833, "mean_absolute_difference_as_percent_of_the_mean_size": 1.2, "mean_absolute_difference_in_changes_between_members_as_percent_of_their_mean_size": 8.3}}}]}